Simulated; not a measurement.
{"formula": "Li3PuO4", "space_group": "I4/mmm", "property": "magnetic ground state among collinear orders", "method": {"name": "r²SCAN+U (U = 1 eV on Pu)", "program": "dft", "known_error": "Our tests don't give its error for the magnetic order of a compound of Np or Pu, and it can choose the wrong order, or give one to a crystal that really has none."}, "notes": ["The moments are spins alone, and a site's is that within a sphere whose radius is about 0.4 of its atom's shortest bond.", "A label such as O2 counts that element's sites, in the structure's order.", "The values with spin–orbit coupling rest on a further run, with no atom moved and the spins started along c. All the others leave it out. A small change in an actinide's spin doesn't show that the coupling matters little.", "The moments on plutonium are the spins alone, without the orbital moment, which opposes the spin and is usually as large or larger. The real moments on plutonium, and their order, may be quite different, or they may vanish."], "caution": "Some of these results are doubtful; see the notes after them.", "values": {"magnetic_order": "antiferromagnetic", "kind_of_order_is_decided_in_this_method": true, "net_moment_μB_per_formula_unit": 0.0, "site_moments_μB": {"Pu": [2.68, -2.68], "O2": [0.13, -0.13]}, "with_spin_orbit": {"sizes_of_spin_moments_μB": {"Pu": 2.51}}, "without_it_on_the_same_k_points": {"sizes_of_spin_moments_μB": {"Pu": 2.68}}, "list_of_orders": [{"order": "the ground state's order (spins opposed in all of the Pu–Pu pairs at 4.47 Å, none at 5.18 Å and 2/3 at 5.21 Å)", "energy_meV_per_magnetic_atom": -8.0}, {"order": "spins opposed in all of the Pu–Pu pairs at 4.47 Å, all at 5.18 Å and 1/3 at 5.21 Å", "energy_meV_per_magnetic_atom": -7.9}, {"order": "spins opposed in half of the Pu–Pu pairs at 4.47 Å, all at 5.18 Å and 1/3 at 5.21 Å", "energy_meV_per_magnetic_atom": -5.6}, {"order": "spins opposed in half of the Pu–Pu pairs at 4.47 Å, none at 5.18 Å and 2/3 at 5.21 Å", "energy_meV_per_magnetic_atom": -5.5}, {"order": "parallel spins", "energy_meV_per_magnetic_atom": 0}]}, "structure": {"cell": {"a": 4.464, "c": 8.279}, "sites": [["Li", "2a", 0, 0, 0], ["Li", "4d", 0, 0.5, 0.25], ["Pu", "2b", 0, 0, 0.5], ["O", "4c", 0, 0.5, 0], ["O", "4e", 0, 0, 0.2628]], "relaxed_in": "r²SCAN+U (U = 1 eV on Pu)", "starting_structure": "a calculated one from the Alexandria database"}, "ground_state": {"method": "r²SCAN+U", "program": "dft", "energy_above_hull_meV_per_atom": 0}, "notes_on_the_results": {"notes": ["By their coarse meshes of k-points, the list's energies can be several meV off.", "Spins are opposed in all of the Pu–Pu pairs at 4.46 Å and in half at 5.21 Å. The spins form alternating (110) layers, 3.2 Å apart. The pairs that O bridges at over 140° are Pu–O–Pu at 4.46 Å (180°), all opposed.", "This is the lowest state found from eight collinear starts. The list's distances and energies, per Pu, are from rougher runs with fewer k-points, on the structure relaxed from parallel spins. With the two compared states relaxed and with the full k-points, this state lies 8.2 meV per Pu below parallel spins. The list leaves out further states, from −4.0 up.", "An order of the f orbitals strains the crystal by up to 0.6% and shifts atoms by up to 0.02 Å, which is averaged out in the structure that is given.", "The electrons with a U may settle in several states, and this is the lowest that a search found in this cell. The orbitals with a U have less symmetry than the starting structure, and the atoms were free to follow. A run that starts from free atoms' orbitals, with high parallel spins, ends instead in a metal. That lies 42 meV per atom above the lowest state that a search of the orbitals finds, with both on a starting guess that a learned potential had relaxed and DFT hadn't."]}}